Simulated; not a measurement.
{"formula": "Ca5Pd6Si6", "space_group": "Im-3m", "property": "relaxed structure and formation energy", "method": {"name": "r²SCAN", "program": "dft", "known_error": "On alloys and other crystals with few anions or none in our tests, it missed measured formation enthalpies by 0.05 eV per atom and volumes by 1.5% on average. Its competing phases and elements may have used any of our builds. Put on one zero, their energies agreed within 0.13 meV per atom in nine of ten, but about one magnetic run in fifty ended in another state."}, "notes": ["A learned potential took the relaxation's first steps, and DFT finished it. No distortion of lower symmetry was looked for, except any that an order of spins or orbitals brings, so the crystal may be unstable against one.", "The hull is built from a list of measured and predicted phases of these elements, in the same method. Most of those were relaxed by a learned potential and then loosely by DFT, which in a few left the potential's cell as it was.", "In our tests the cohesive energies of 22 transition metals missed by 0.4 eV per atom on average, and a compound carries its elements' errors in proportion.", "The states at the Fermi level are averaged over about 0.1 eV.", "A label such as Ca1 counts that element's sites, in the structure's order.", "The formation energy is relative to fcc Ca, fcc Pd (ferromagnetic in r²SCAN, unlike the real metal; the moments lower that metal by about 10 meV per Pd atom) and diamond Si.", "Our list of phases has no other structure of this formula, so none was compared."], "values": {"formation_energy_eV_per_atom": -0.836, "energy_above_hull_meV_per_atom": 0, "cohesive_energy_eV_per_atom": 4.54, "band_gap_eV": 0.0, "states_at_fermi_level_per_eV_per_atom": 0.32, "unenhanced_sommerfeld_coefficient_mJ_per_K2_per_mol_of_atoms": 0.75, "density_g_per_cm3": 5.11, "volume_Å3_per_atom": 19.25, "magnetic_order": "none", "dimensions_of_bonding": 3, "is_polar": false, "nearest_neighbours_Å": {"Si–Si": 2.48, "Pd–Si": 2.5, "Ca–Pd": 3.07, "Ca–Si": 3.1}, "neighbours": {"Ca1": "6 Si at 3.10 Å and 8 Ca at 3.76 Å", "Ca2": "6 Pd at 3.07 Å, 6 Si at 3.21 Å and 2 Ca at 3.76 Å", "Pd": "4 Si at 2.50 Å, 4 Pd at 3.07 Å and 4 Ca at 3.07 Å", "Si": "1 Si at 2.48 Å, 4 Pd at 2.50 Å and 5 Ca (1 at 3.10 and 4 at 3.21 Å)"}, "lowest_mixture_of_other_formulas": [{"formula": "Ca4Pd4Si3", "space_group": "C2/c", "share_of_atoms": 0.471, "formation_energy_eV_per_atom": -0.845, "structure_is_from": "the Materials Project"}, {"formula": "CaPd2Si2", "space_group": "I4/mmm", "share_of_atoms": 0.401, "formation_energy_eV_per_atom": -0.815, "structure_is_from": "the Materials Project"}, {"formula": "Ca2PdSi3", "space_group": "P6/mmm", "share_of_atoms": 0.128, "formation_energy_eV_per_atom": -0.733, "structure_is_by_analogy": true}], "energy_above_that_mixture_meV_per_atom": -17}, "structure": {"cell": {"a": 8.682}, "sites": [["Ca", "2a", 0, 0, 0], ["Ca", "8c", 0.25, 0.25, 0.25], ["Pd", "12d", 0.25, 0, 0.5], ["Si", "12e", 0.3573, 0, 0]], "relaxed_in": "r²SCAN", "before_relaxation": {"source": "a guess, made by putting other elements into another crystal's structure, and relaxing or resizing it with learned potentials", "space_group": "Im-3m", "cell": {"a": 8.698}, "sites": [["Ca", "2a", 0, 0, 0], ["Ca", "8c", 0.25, 0.25, 0.25], ["Pd", "12d", 0.25, 0, 0.5], ["Si", "12e", 0.3585, 0, 0]]}}, "notes_on_the_results": {"notes": ["The relaxed crystal is itself among the listed phases, one built by analogy with a form of Ca₅Pd₆Ge₆.", "No lower state came from starting with parallel spins."]}, "run_times": {"relaxation_and_ground_state": ["The learned potential PET-MAD, first guess at the structure, which DFT may not use (17 atoms): 9 s on 4 vCPUs (Intel Xeon).", "r²SCAN single point, 5 runs (17 atoms): from 9 s (5×5×5 k-mesh, light settings) to 17 s (7×7×7 k-mesh) on 4 vCPUs (AMD EPYC), summing to 69 s.", "r²SCAN relaxation (17 atoms, 5×5×5 k-mesh, 4 steps): 7 s on 16 vCPUs (AMD EPYC).", "r²SCAN single point with band energies (17 atoms, 6×6×6 k-mesh, bands at 47 k-points): 10 s on 16 vCPUs (AMD EPYC).", "Together these used 9.7 vCPU-minutes."]}}